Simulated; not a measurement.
{"formula": "MnSb4Se7", "space_group": "C2/m", "property": "effective masses", "method": {"name": "r²SCAN+rVV10 without spin–orbit coupling or phonons, as the bare bands' conductivity masses, averaged over each edge's carriers at 300 K", "program": "The DFT code and BoltzTraP2 26.3.1", "known_error": "We have no test on magnets, whose masses depend strongly on the functional."}, "notes": ["A carrier's mass is the harmonic mean over directions.", "The distance to the next band is the least at one k-point, among the states within 0.1 eV of the edge.", "Spin–orbit coupling on its heavy atoms can change the masses markedly.", "The moments are held in their order, which a real crystal may have lost at 300 K. Another order, even of nearly the same energy, can halve or double a heavy mass.", "The remaining notes are on the crystal's structure and ground state.", "A non-collinear magnetic order, of which none was calculated, may be lower.", "Without a U, the gap in r²SCAN+rVV10 of a compound with moments on an open d shell can be several times too narrow.", "With spin–orbit coupling a gap in r²SCAN+rVV10 is usually too narrow, so it needn't be nearer the real one than the gap without.", "r²SCAN+rVV10 can choose the wrong magnetic order, or give one to a crystal that really has none."], "caution": "Some of these results are doubtful; see the notes after them.", "structure": {"cell": {"a": 13.26, "b": 4.017, "c": 12.392, "beta": 105.37}, "sites": [["Mn", "2a", 0, 0, 0], ["Sb", "4i", 0.1244, 0, 0.4365], ["Sb", "4i", 0.3277, 0, 0.1554], ["Se", "2d", 0, 0.5, 0.5], ["Se", "4i", 0.0261, 0, 0.8007], ["Se", "4i", 0.2599, 0, 0.6414], ["Se", "4i", 0.3504, 0, 0.9508]], "relaxed_in": "r²SCAN+rVV10", "starting_structure": "a calculated one, made by putting other elements into a structure from the Materials Project or the Crystallography Open Database and relaxing it with the learned potential PET-OMat"}, "values": {"electron_mass_mₑ": 0.18, "electron_masses_by_direction_mₑ": {"along b": 0.12, "at 4° from a": 0.15, "at 4° from the normal to the ab plane": 0.55}, "electron_density_of_states_mass_mₑ": 0.19, "effective_density_of_conduction_states_at_300_K_per_cm3": 2.1e+18, "distance_to_the_next_conduction_band_of_its_spin_eV": 0.3, "hole_mass_mₑ": 0.77, "hole_masses_by_direction_mₑ": {"along b": 0.58, "at 5° from the normal to the ab plane": 0.73, "at 5° from a": 1.2}, "hole_density_of_states_mass_mₑ": 2.4, "effective_density_of_valence_states_at_300_K_per_cm3": 9.2e+19, "distance_to_the_next_valence_band_of_its_spin_eV": 0.1}, "ground_state": {"method": "r²SCAN+rVV10", "program": "dft", "energy_above_hull_meV_per_atom": 14, "magnetic_order": "antiferromagnetic"}, "notes_on_the_results": {"notes": ["The real crystal may be a metal, without these band edges.", "The magnetic cell is twice as large as the crystal's primitive cell. That folds the bands, so the next band can be the same one, brought from another wavevector.", "The remaining notes are on the crystal's structure and ground state.", "The ground state's band edges weren't searched for again with spin–orbit coupling, so its gap with that may be too wide."]}, "run_times": {"this_property": ["r²SCAN+rVV10 single point with band energies, 7 runs (24 atoms, 60 k-points, spin-polarised): from 27 s (bands at 1 k-point) to 3.4 min (bands at 320 k-points) on 16 vCPUs (AMD EPYC), summing to 15 min.", "BoltzTraP2, band interpolation and Boltzmann transport (24 atoms, 12 bands, 663 irreducible k-points): 38 s on 4 vCPUs (AMD EPYC).", "Together these used 4.1 vCPU-hours."]}}